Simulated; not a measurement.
{"formula": "NaAuThTe3", "space_group": "Cmcm", "property": "electric field gradients and quadrupole couplings", "method": {"name": "r²SCAN+rVV10", "program": "dft", "known_error": "These runs use's own PAW data, which differ from the ground state's."}, "notes": ["The gradients are for atoms at rest. Vzz is the tensor's principal value of largest size. A coupling is the size of eQVzz/h, for the isotope's tabulated quadrupole moment Q (Stone, IAEA, INDC(NDS)-0833, 2021). A site's number counts its element's sites in the structure's order.", "Spin–orbit coupling is left out, which can move the gradients at and beside Au, Th and Te. In our tests it moved some heavy elements' by next to nothing, and Bi's in Bi₂Se₃ by over half.", "We haven't compared a gradient at Th with measurement, so the known error doesn't cover it.", "The remaining notes are on the crystal's structure and ground state.", "Without spin–orbit coupling, a narrow gap in r²SCAN+rVV10 of a compound of Sb, Te, Hg or Tl can be too wide as well as too narrow.", "With spin–orbit coupling a gap in r²SCAN+rVV10 is usually too narrow, so it needn't be nearer the real one than the gap without."], "caution": "Some of these results are doubtful; see the notes after them.", "values": {"sites": {"Na": {"Vzz_1e21_V_per_m2": 0.24, "asymmetry": 0.99, "isotope": "23Na", "quadrupole_coupling_size_MHz": 0.598, "highest_NQR_line_MHz": 0.344}, "Au": {"Vzz_1e21_V_per_m2": -4.64, "asymmetry": 0.45, "Vzz_axis": "along c", "isotope": "197Au", "quadrupole_coupling_size_MHz": 61.3, "highest_NQR_line_MHz": 31.7}, "Th": {"Vzz_1e21_V_per_m2": 9.65, "asymmetry": 0.26, "isotope": "229Th", "quadrupole_coupling_size_MHz": 725, "highest_NQR_line_MHz": 215}, "Te1": {"Vzz_1e21_V_per_m2": -21.3, "asymmetry": 0.59}, "Te2": {"Vzz_1e21_V_per_m2": 28.9, "asymmetry": 0.05}}}, "structure": {"cell": {"a": 4.361, "b": 14.803, "c": 11.414}, "sites": [["Na", "4c", 0, 0.2296, 0.25], ["Au", "4c", 0, 0.5262, 0.25], ["Th", "4a", 0, 0, 0], ["Te", "4c", 0, 0.9068, 0.25], ["Te", "8f", 0, 0.3556, 0.5631]], "relaxed_in": "r²SCAN+rVV10", "starting_structure": "a calculated one from the Open Quantum Materials Database"}, "ground_state": {"method": "r²SCAN+rVV10", "program": "dft", "energy_above_hull_meV_per_atom": 15, "magnetic_order": "none"}, "notes_on_the_results": {"notes": ["By Löwdin's projections in the DFT code, Au's d orbitals hold 9.73 electrons, and dxy + dx²−y² − (dxz + dyz)/2 − dz² is +0.04, with z along the axis of Vzz. These counts move charge from anions to cations, so they compare only between sites with like neighbours, and to about 0.03 electron. A positive imbalance makes Vzz more positive, but uneven p orbitals, which aren't counted, often outweigh it.", "The gradient at Au is less sure than the known error says. Those of linear gold(I) were 11 to 38% too small, and those of square-planar gold(III) up to 1.9 mm/s off, most of all where the measured one is near zero.", "Where the asymmetry is near 1, Vzz's sign and axis say little."]}, "run_times": {"this_property": ["r²SCAN+rVV10 single point with electric field gradients (12 atoms, 120 k-points): 17 s on 4 vCPUs (Intel Xeon).", "r²SCAN+rVV10 single point (12 atoms, 120 k-points): 39 s on 4 vCPUs (Intel Xeon).", "Together these used 3.7 vCPU-minutes."]}}